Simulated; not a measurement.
{"formula": "SrZrO3", "space_group": "R-3c", "property": "Bader charges", "method": {"name": "r²SCAN, with Bader's analysis of the density", "program": "our DFT code", "known_error": "In our tests on over 100 crystals, our DFT code's and VASP's mean charges of an element differed by 0.01 e in the median, and by about 0.3 e at most, in perchlorates, where our DFT code's match a calculation with all the electrons."}, "notes": ["A Bader charge is not an oxidation state: in a salt it's usually smaller, and in an alloy it also counts how the atoms share the space.", "Our own script averages the atoms' charges, and gives any maximum of the density on a bond between two like atoms of a non-metal or metalloid to those atoms.", "The remaining notes are on the crystal's structure and ground state.", "The gap in r²SCAN is typically 20 to 30% too narrow, by our tests."], "structure": {"cell": {"a": 5.837, "c": 14.178}, "sites": [["Sr", "6a", 0, 0, 0.25], ["Zr", "6b", 0, 0, 0], ["O", "18e", 0.4324, 0, 0.25]], "relaxed_in": "r²SCAN", "starting_structure": "a calculated one from the Open Quantum Materials Database"}, "values": {"mean_charges_e": {"Sr": 1.62, "Zr": 2.65, "O": -1.42}, "mean_basin_volumes_Å3": {"Sr": 16.7, "Zr": 9.8, "O": 14.4}}, "ground_state": {"method": "r²SCAN", "program": "our DFT code", "energy_above_hull_meV_per_atom": 7, "magnetic_order": "none"}, "notes_on_the_results": {"notes": ["The remaining notes are on the crystal's structure and ground state.", "The crystal lies 7 meV per atom above another structure of this formula, a measured one (COD 1528398) in space group Pnma."]}, "run_times": {"this_property": ["Our DFT code, r²SCAN single point with Bader charges (10 atoms, 7×7×7 k-mesh): 15 s on 4 vCPUs (AMD EPYC)."]}}